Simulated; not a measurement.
{"material": "amorphous Al₅₂Si₄₈ oxide", "family": "silicate glasses and oxynitrides", "design": {"base": "Al", "second": "Si", "second_percent": 48, "third": null, "third_percent": 0, "fourth": null, "fourth_percent": 0, "nitrogen": 0}, "nominal_atomic_percent": {"Al": 18.98, "O": 63.5, "Si": 17.52}, "method": "One cell of this glass, which learned potentials quenched from the melt and DFT then relaxed. One cell's values scatter about the glass's. Springs kept the hot anions from pairing. So fast a quench leaves more disorder than a real glass has, and the composition may really crystallise or unmix. VASP then calculated the cells in r²SCAN+rVV10 at one k-point, without spin. A cell counts as relaxed if no force is over 0.15 eV/Å. A learned potential proposes how the ions follow a strain or a field, and directions in which it slides are pinned. That can leave one cell's modulus a fifth too high. The moduli are Voigt's averages, an upper bound. Neighbours are counted within 1.32 times the cation's usual distance to its three nearest anions, and their means are over the cations. The mean bond length averages each kind of bond's median. The formation energy is from the elements' crystals and molecules, whose runs had their own cutoff and k-meshes, with no correction. The electrons' responses are plain r²SCAN's. The spectrum is of independent electrons on a finer mesh, with the empty bands raised by HSE06's shift. Tauc's line is fitted where α is 30,000 to 200,000 per cm, and no gap is given where it ends well below the cells' lowest transitions. The index is at 633 nm, from ε∞ in a finite field, with that spectrum's dispersion.", "check_against_measurements": {"summary": "Against measurements on dense films and bulk glasses of oxides and oxynitrides, this method's mean error, and its root-mean-square error in a change, were: density 1% low and 5% (45 cases); Young's modulus 18% low and 21% (29 cases); index 1% high and 3% (34 cases); dielectric constant κ 3% low and 37% (76 cases); Tauc gap 13% low and 23% (31 cases, and 1 with no value). Over amorphous materials of all sorts, they were 1% high and 2% for 50 bond lengths, and 1% high and 13% for 53 coordination numbers. No formation energy or thermal conductivity was compared.", "properties": {"density": {"bar": "met", "least_change_taken_as_resolved": "12%"}, "Young's modulus": {"bar": "missed, with an error in a change of 21% (23% among films), against a bar of 11% and 64% for predicting no change", "least_change_taken_as_resolved": "26%"}, "refractive index": {"bar": "missed, with an error in a change of 4.1% among films, against a bar of 3.5% and 19% for predicting no change", "least_change_taken_as_resolved": "7%"}, "dielectric constant κ": {"bar": "missed, with an error in a change of 37% (45% among films), against a bar of 15% and 90% for predicting no change", "least_change_taken_as_resolved": "45%"}, "Tauc gap": {"bar": "missed, with an error in a change of 23%, against a bar of 9% and 39% for predicting no change", "least_change_taken_as_resolved": "26%"}, "mean bond length": {"bar": "missed, with an error in a change of 2.7% among films, against a bar of 2% and 22% for predicting no change", "least_change_taken_as_resolved": "4%"}, "mean coordination number": {"bar": "missed, with an error in a change of 13% (15% among films), against a bar of 10% and 69% for predicting no change", "least_change_taken_as_resolved": "17%"}}}, "atoms_in_the_cell": {"Al": 18, "O": 61, "Si": 17}, "density_g_per_cm3": 2.583, "youngs_modulus_gpa": 94.225, "mean_coordination": 4.229, "mean_bond_length_angstrom": 1.717, "formation_energy_ev_per_atom": -3.047, "bulk_modulus_gpa": 64.961, "shear_modulus_gpa": 37.443, "failures": [], "structure_from_the_learned_potential": {"cubic_cell_side_angstrom": 10.786, "positions_angstrom": {"Al": [[9.661, 3.322, 9.332], [6.831, 8.963, 9.616], [7.624, 10.744, 4.067], [10.633, 0.308, 0.889], [7.676, 10.148, 1.048], [9.124, 0.527, 8.989], [6.318, 1.727, 7.671], [6.92, 3.106, 4.751], [2.109, 5.008, 2.823], [4.815, 1.057, 1.367], [0.45, 6.83, 7.911], [2.006, 4.271, 5.363], [2.148, 4.79, 10.069], [7.527, 9.979, 6.641], [0.954, 9.878, 8.736], [3.799, 7.161, 1.231], [6.444, 7.985, 2.244], [2.773, 7.68, 9.45]], "O": [[3.006, 5.506, 5.98], [3.586, 8.627, 10.752], [0.613, 1.83, 1.2], [7.193, 6.807, 3.29], [10.702, 10.776, 9.904], [5.61, 2.43, 9.053], [1.754, 5.545, 8.363], [4.872, 10.719, 2.676], [7.746, 0.568, 7.726], [0.683, 3.611, 9.841], [6.994, 7.078, 9.407], [2.465, 9.474, 2.826], [7.755, 4.646, 4.952], [8.917, 0.726, 1.364], [5.513, 6.643, 0.943], [4.305, 4.542, 7.936], [8.833, 10.081, 5.39], [7.555, 8.569, 7.671], [9.619, 3.92, 6.349], [1.463, 4.399, 1.304], [10.302, 1.411, 5.61], [7.906, 5.721, 0.555], [9.046, 4.986, 2.802], [6.381, 10.34, 5.309], [10.136, 2.049, 8.12], [9.554, 6.873, 8.361], [3.861, 0.522, 0.066], [6.561, 0.882, 0.808], [3.721, 7.176, 8.067], [4.731, 8.23, 2.665], [7.517, 3.222, 1.435], [3.976, 9.744, 4.938], [8.201, 10.069, 9.998], [1.281, 3.148, 6.432], [10.669, 10.188, 7.317], [3.418, 3.624, 10.139], [7.521, 9.601, 2.757], [7.031, 3.058, 6.619], [2.769, 6.349, 10.629], [5.427, 3.718, 4.186], [0.594, 10.043, 4.645], [7.495, 5.91, 6.994], [5.853, 4.746, 9.992], [5.362, 9.759, 9.197], [0.677, 7.056, 6.221], [6.776, 8.711, 0.63], [2.78, 3.641, 3.864], [9.403, 6.639, 4.774], [7.542, 1.665, 4.046], [8.576, 1.992, 10.024], [5.034, 0.788, 6.953], [2.685, 10.074, 8.852], [0.628, 7.717, 3.553], [3.037, 6.334, 2.513], [9.739, 3.888, 0.546], [8.479, 4.26, 8.529], [0.931, 5.256, 4.235], [4.211, 1.514, 4.654], [0.08, 9.801, 1.986], [4.323, 2.524, 2.1], [1.096, 8.108, 8.948]], "Si": [[10.379, 10.593, 5.762], [0.924, 9.272, 3.239], [7.865, 1.835, 0.707], [4.233, 2.817, 3.662], [10.566, 2.636, 6.628], [0.231, 6.697, 4.735], [8.007, 7.01, 8.034], [8.499, 4.514, 1.4], [6.49, 6.025, 10.624], [3.937, 10.056, 9.898], [4.002, 9.54, 3.301], [4.814, 0.249, 5.474], [3.293, 5.733, 7.516], [8.254, 5.848, 3.973], [4.764, 3.762, 9.297], [0.508, 3.297, 0.672], [8.109, 4.357, 6.904]]}}, "structure_relaxed_by_dft": {"cubic_cell_side_angstrom": 10.762, "positions_angstrom": {"Al": [[9.635, 3.316, 9.317], [6.825, 8.944, 9.584], [7.596, 10.714, 4.05], [10.609, 0.301, 0.879], [7.668, 10.113, 1.042], [9.104, 0.53, 8.967], [6.309, 1.719, 7.668], [6.896, 3.093, 4.748], [2.093, 5.013, 2.822], [4.809, 1.056, 1.362], [0.451, 6.815, 7.902], [2.004, 4.254, 5.352], [2.148, 4.783, 10.055], [7.501, 9.955, 6.624], [0.954, 9.859, 8.704], [3.788, 7.155, 1.225], [6.431, 7.965, 2.237], [2.772, 7.673, 9.425]], "O": [[3.016, 5.483, 5.959], [3.593, 8.616, 10.724], [0.62, 1.817, 1.2], [7.18, 6.785, 3.282], [10.684, 10.759, 9.871], [5.609, 2.407, 9.061], [1.757, 5.536, 8.343], [4.849, 10.701, 2.677], [7.729, 0.564, 7.709], [0.685, 3.605, 9.813], [6.972, 7.062, 9.384], [2.452, 9.452, 2.807], [7.748, 4.621, 4.943], [8.899, 0.727, 1.368], [5.495, 6.624, 0.949], [4.306, 4.518, 7.923], [8.8, 10.064, 5.368], [7.544, 8.552, 7.658], [9.613, 3.923, 6.342], [1.464, 4.397, 1.3], [10.273, 1.412, 5.588], [7.9, 5.722, 0.559], [9.05, 4.982, 2.801], [6.353, 10.312, 5.292], [10.106, 2.038, 8.105], [9.532, 6.848, 8.342], [3.848, 0.531, 0.063], [6.543, 0.872, 0.814], [3.729, 7.16, 8.051], [4.723, 8.21, 2.663], [7.498, 3.224, 1.441], [3.945, 9.724, 4.935], [8.191, 10.048, 9.979], [1.297, 3.129, 6.429], [10.645, 10.156, 7.29], [3.417, 3.617, 10.14], [7.5, 9.562, 2.748], [7.017, 3.04, 6.609], [2.77, 6.34, 10.602], [5.41, 3.724, 4.186], [0.589, 10.028, 4.615], [7.458, 5.895, 6.969], [5.857, 4.724, 9.976], [5.364, 9.751, 9.161], [0.689, 7.056, 6.216], [6.754, 8.685, 0.619], [2.769, 3.645, 3.843], [9.374, 6.62, 4.794], [7.5, 1.657, 4.021], [8.553, 1.989, 10.003], [5.017, 0.805, 6.936], [2.686, 10.044, 8.817], [0.603, 7.694, 3.542], [2.995, 6.357, 2.505], [9.723, 3.871, 0.546], [8.453, 4.257, 8.514], [0.924, 5.243, 4.24], [4.178, 1.521, 4.639], [0.066, 9.754, 1.956], [4.33, 2.531, 2.085], [1.094, 8.092, 8.938]], "Si": [[10.349, 10.568, 5.737], [0.911, 9.242, 3.217], [7.84, 1.834, 0.712], [4.219, 2.825, 3.646], [10.55, 2.627, 6.618], [0.227, 6.683, 4.738], [7.982, 6.985, 8.015], [8.491, 4.511, 1.401], [6.478, 6.013, 10.606], [3.939, 10.044, 9.864], [3.983, 9.512, 3.297], [4.79, 0.255, 5.459], [3.298, 5.716, 7.497], [8.24, 5.829, 3.972], [4.761, 3.743, 9.291], [0.518, 3.285, 0.67], [8.091, 4.348, 6.885]]}}, "run_times": ["melt and quench on the learned potential PET-MAD-S 1.6 (with VASP's single points, to correct its pressure), 6 runs (96 to 104 atoms): 4,679 to 5,391 s each on 4 vCPUs (AMD EPYC).", "r²SCAN+rVV10 relaxation in VASP, 6 runs (96 to 104 atoms): 183 to 563 s each on 16 vCPUs (AMD EPYC).", "r²SCAN response to a field in VASP, 4 runs (96 to 104 atoms): 742 to 1,303 s each on 16 vCPUs (AMD EPYC).", "r²SCAN+rVV10 force constants in VASP, 4 runs (96 to 104 atoms): 412 to 605 s each on 16 vCPUs (AMD EPYC, Intel Xeon).", "r²SCAN+rVV10 elastic constants in VASP, 6 runs (96 to 104 atoms): 475 to 1,056 s each on 16 vCPUs (AMD EPYC, Intel Xeon).", "HSE06 levels in VASP, 4 runs (96 to 104 atoms): 97 to 135 s each on 16 vCPUs (AMD EPYC).", "r²SCAN optical spectrum in VASP, 4 runs (96 to 104 atoms): 302 to 648 s each on 16 vCPUs (AMD EPYC, Intel Xeon).", "r²SCAN response to a field in VASP (again, by damped steps, as the Born charges had missed their sum rule) (104 atoms): 1,266 s on 16 vCPUs (Intel Xeon)."]}